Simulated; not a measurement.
{"formula": "PtNb8S20", "space_group": "C2/m", "property": "surface energy and work function", "of": {"face": "(1 0 1)", "termination": "S, with 3 S at 0.24 Å beneath it as cut"}, "method": {"name": "r²SCAN+rVV10 on a slab", "program": "dft", "known_error": "In our r²SCAN tests on four faces of Fe and Ni, work functions were 0.25 to 1.0 eV too low, and Fe's mean surface energy matched measurement; other magnets' are untested."}, "notes": ["The slab was started in the crystal's magnetic order, and no other was tried at the face.", "The surface stress is rough: in our test on one face of a metal, it went from 0.8 to 1.9 N/m with the mesh and the thickness.", "Layers, chains or molecules can stay where the learned potential left them, with forces under the limit, so the outer atoms' moves are unsure.", "The cut breaks 2.0 Nb–S (2.63 Å) bonds per nm², for the two new faces together.", "The slab is bare and stoichiometric. A learned potential (PET-OMat) chose its cut and starting positions, from which r²SCAN+rVV10 relaxed it, with its middle held. A reconstruction may have been missed, and no other thickness was tried.", "The values leave out spin–orbit coupling."], "caution": "The crystal's structure or ground state is in some doubt; see the notes after the results.", "values": {"surface_energy_J_per_m2": 0.3, "work_function_eV": 5.54, "tensile_surface_stress_averaged_over_directions_N_per_m": 0.2, "outer_atoms_move_out_from_slab_middle_A": {"S": 0.19}}, "structure": {"cell": {"a": 19.456, "b": 3.333, "c": 18.596, "beta": 107.38}, "sites": [["Pt", "2a", 0, 0, 0], ["Nb", "4i", 0.1726, 0, 0.8101], ["Nb", "4i", 0.2267, 0, 0.2789], ["Nb", "4i", 0.3468, 0, 0.558], ["Nb", "4i", 0.4207, 0, 0.0937], ["S", "4i", 0.0189, 0, 0.1306], ["S", "4i", 0.0528, 0, 0.3939], ["S", "4i", 0.0959, 0, 0.5092], ["S", "4i", 0.1212, 0, 0.0081], ["S", "4i", 0.1734, 0, 0.6772], ["S", "4i", 0.245, 0, 0.4281], ["S", "4i", 0.3028, 0, 0.825], ["S", "4i", 0.2929, 0, 0.0874], ["S", "4i", 0.3614, 0, 0.6988], ["S", "4i", 0.427, 0, 0.2294]], "relaxed_in": "r²SCAN+rVV10", "starting_structure": "a guess, made by putting other elements into another crystal's structure, and relaxing or resizing it with learned potentials", "slab": {"atoms": 116, "thickness_A": 11.3, "surface_cell": {"a": 3.33, "b": 61.34, "gamma": 90.0}}}, "ground_state": {"method": "r²SCAN+rVV10", "program": "dft", "energy_above_hull_meV_per_atom": 0, "magnetic_order": "antiferromagnetic", "kind_of_order_is_decided_in_this_method": false}, "notes_on_the_results": {"notes": ["The remaining notes are on the crystal's structure and ground state.", "The magnetic order is undecided, since the lowest states are too close to rank with confidence. DFT often gives a metal weak moments that the real one lacks, so this one's may not be real."]}, "run_times": {"this_property": ["The learned potential PET-OMat, first guess at the structure, which DFT may not use (58 atoms): 20 s on 4 vCPUs (AMD EPYC).", "The learned potential PET-OMat, screening and relaxations of candidate slabs, 4 runs: from 14 s (at most 96 atoms) to 6.6 min (at most 167 atoms, 3 faces) on 16 vCPUs, summing to 14 min.", "r²SCAN+rVV10 relaxation in a fixed cell, 2 runs (spin-polarised, cell with vacuum): 5.3 min (58 atoms, 22 k-points, 4 steps) and 6.8 min (116 atoms, 11 k-points, 5 steps) on 16 vCPUs (Intel Xeon).", "r²SCAN+rVV10 single point, 4 runs (spin-polarised): from 3.4 min (116 atoms, 17 k-points, cell with vacuum) to 10 min (58 atoms, 204 k-points) on 16 vCPUs (Intel Xeon), summing to 28 min.", "Together these used 14 vCPU-hours.", "These runs were for 2 cuts of its faces together."]}}